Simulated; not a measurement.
{"material": "Pb(111) on MgO(110) (rock salt structure)", "family": "metal films on oxides and halides", "design": {"metal": "Pb(111)", "substrate": "MgO(110)"}, "interface": "Pb(111) on MgO(110) (rock salt structure)", "metal_structure": "fcc", "model": "A clean film on a clean face, at 0 K. It is strained to a common cell with at least six of its atoms to a layer, and never to a smaller one or a multiple of that, even where the two lattices match, so it usually meets the face at many different sites. The work of adhesion is the work to part them, or twice the metal's surface energy if that is less. The contact angle follows from it by the Young–Dupré equation.", "method": "r²SCAN+rVV10 with PAW at 450 eV, in the DFT code. The learned potential PET-MAD searched for the face's reconstruction and the film's placing, and DFT relaxed the lowest that it found, with the ceramic's lower half held and the film's outer layers rigid. There is no dipole correction. Each material's crystal and surface energy, and an insulator's band edges, were calculated once beforehand, and aren't among this design's timed runs.", "check_against_measurements": {"summary": "The work of adhesion was compared with published wetting, mostly read at second hand (Harding 1970, Ogino 1973, Li 1992, Gladkikh 2015, and others). Nearly all is of liquid drops, whose works were divided by 0.78, the median ratio of the liquids' measured tensions to the calculated surface energies. On 46 pairs, changes were 0.73 J/m² off, against 0.84 for predicting none, but changes of substrate alone were no better than predicting none, and Fe, Co and Ni on silica came out about 1 J/m² too low. So the least change is supported only for a change of metal. A single contact angle, fitted to all pairs, does better, at 0.60. Pairs that reacted in the laboratory were left out, though some are allowed here, such as Ti on MgO. The angle was not scored, and the height and the barrier are unchecked. Three pairs that were found later, on Y₂O₃ and BaTiO₃, were missed by 0.4 to 0.6 J/m², and leave those figures nearly as they are. Only 16 of the listed crystals were compared, so the rest are unchecked, as are films of Sb, Bi and compounds.", "properties": {"work of adhesion": {"bar": "missed, with an error in a change of 0.73 J/m² where at most 0.45 was allowed, and 73% of signs right where 80% were needed", "least_change_taken_as_resolved": "0.8 J/m²"}}, "failed": {"a work of adhesion's change between two substrates": "an error in a change of 0.68 J/m², against a bar of 0.45 and 0.60 for predicting no change"}}, "work_of_adhesion_J_per_m2": 0.93, "work_to_part_J_per_m2": 0.93, "work_to_part_before_sides_relax_J_per_m2": 1.18, "work_to_part_by_PET_MAD_J_per_m2": 0.65, "given_back_as_sides_relax_J_per_m2": {"film": 0.21, "ceramic": 0.05}, "contact_angle_degrees": 9, "metal_surface_energy_J_per_m2": 0.47, "ceramic_surface_energy_mean_of_both_faces_J_per_m2": 2.67, "first_layer_above_highest_ceramic_atom_angstrom": 2.53, "first_layer_to_nearest_ceramic_atom": {"Pb–O": {"least_angstrom": 2.5, "mean_angstrom": 3.15, "film_atoms": 7, "film_atoms_near_the_least": 3, "near_means_within_angstrom": 0.35}, "Pb–Mg": {"least_angstrom": 3.12, "mean_angstrom": 3.23, "film_atoms": 7, "film_atoms_near_the_least": 7, "near_means_within_angstrom": 0.35}}, "in_the_top_angstrom_of_a_cell_of_the_bare_face": "1 O and 1 Mg", "area_angstrom2": 74.7, "film_principal_strains": [0.0265, -0.0222], "angle_as_laid_between_film_shortest_in_plane_bond_and_face_shortest_repeat_degrees": 31.2, "k_mesh": [5, 2, 1], "electron_barrier_with_HSE06_edges_eV": 2.99, "ceramic_HSE06_gap_on_its_mesh_eV": 6.61, "barrier_range_over_the_middle_atoms_eV": 0.27, "barrier_definition": "The bulk's HSE06 conduction edge, lined up on the electrostatic potential at the slab's middle atoms, less the slab's r²SCAN+rVV10 Fermi level. The range is the span of those atoms' line-ups. That span is between single sites of a thin, relaxed slab, and isn't the mean's error. In 173 test designs the innermost atoms alone moved the mean by at most about 0.25 eV.", "bulk_HSE06_and_r2SCAN_edges_seconds_on_16_CPUs": 3, "structure_relaxed_by_PET_MAD": {"cell_angstrom": [[-5.933, 0.0, 0.0], [-2.966, -12.586, 0.0], [0.0, 0.0, 29.752]], "elements": ["O", "O", "O", "O", "O", "O", "Mg", "Mg", "Mg", "Mg", "Mg", "Mg", "O", "O", "O", "O", "O", "O", "Mg", "Mg", "Mg", "Mg", "Mg", "Mg", "O", "O", "O", "O", "O", "O", "Mg", "Mg", "Mg", "Mg", "Mg", "Mg", "O", "O", "O", "O", "O", "O", "Mg", "Mg", "Mg", "Mg", "Mg", "Mg", "O", "O", "O", "O", "O", "O", "Mg", "Mg", "Mg", "Mg", "Mg", "Mg", "O", "O", "O", "O", "O", "O", "Mg", "Mg", "Mg", "Mg", "Mg", "Mg", "Pb", "Pb", "Pb", "Pb", "Pb", "Pb", "Pb", "Pb", "Pb", "Pb", "Pb", "Pb", "Pb", "Pb", "Pb", "Pb", "Pb", "Pb", "Pb", "Pb", "Pb", "Pb", "Pb", "Pb", "Pb", "Pb", "Pb", "Pb"], "positions_angstrom": [[-5.936, -6.29, 5.5], [-5.936, -2.095, 5.5], [-2.969, -6.29, 5.5], [-2.969, -2.095, 5.5], [-5.936, -10.486, 5.5], [-2.969, -10.486, 5.5], [-5.935, -8.391, 5.569], [-5.935, -4.196, 5.569], [-2.969, -8.391, 5.569], [-2.969, -4.196, 5.569], [-2.969, -0.0, 5.569], [-0.002, -0.0, 5.569], [-4.452, -8.39, 6.916], [-4.452, -4.195, 6.916], [-7.418, -8.39, 6.916], [-1.485, -4.195, 6.916], [-4.452, -12.585, 6.916], [-7.418, -12.585, 6.916], [-4.451, -6.293, 6.87], [-4.451, -2.098, 6.87], [-1.484, -6.293, 6.87], [-1.484, -2.098, 6.87], [-4.451, -10.488, 6.87], [-7.417, -10.488, 6.87], [-5.933, -6.293, 8.44], [-5.933, -2.098, 8.44], [-2.966, -6.293, 8.44], [-2.966, -2.098, 8.44], [-5.933, -10.488, 8.44], [-2.966, -10.488, 8.44], [-5.933, -8.39, 8.44], [-5.933, -4.195, 8.44], [-2.966, -8.39, 8.44], [-2.966, -4.195, 8.44], [-2.966, 0.0, 8.44], [0.0, 0.0, 8.44], [-4.446, -8.39, 9.896], [-4.448, -4.193, 9.901], [-7.42, -8.39, 9.895], [-1.484, -4.194, 9.9], [-1.482, -0.001, 9.903], [-4.451, -0.0, 9.902], [-4.45, -6.289, 9.885], [-4.449, -2.097, 9.895], [-1.483, -6.288, 9.882], [-1.483, -2.099, 9.895], [-4.45, -10.492, 9.886], [-7.416, -10.493, 9.883], [-5.934, -6.294, 11.407], [-5.934, -2.086, 11.438], [-2.967, -6.297, 11.425], [-2.967, -2.108, 11.437], [-5.934, -10.484, 11.41], [-2.968, -10.482, 11.428], [-5.933, -8.389, 11.399], [-5.933, -4.195, 11.427], [-2.968, -8.389, 11.444], [-2.968, -4.191, 11.462], [-2.966, -0.002, 11.426], [-0.002, -0.005, 11.466], [-4.488, -8.386, 12.81], [-4.48, -4.203, 12.823], [-7.378, -8.386, 12.809], [-1.454, -4.202, 12.823], [-4.484, -12.579, 12.828], [-7.384, -12.579, 12.826], [-4.445, -6.298, 12.803], [-4.45, -2.107, 12.84], [-1.49, -6.295, 12.8], [-1.484, -2.101, 12.841], [-4.445, -10.477, 12.806], [-7.422, -10.48, 12.802], [-5.961, -8.399, 14.884], [-8.905, -6.527, 15.714], [-5.96, -4.643, 15.0], [-5.957, -12.199, 14.964], [-8.903, -10.287, 15.712], [-11.88, -15.54, 15.748], [-8.914, -13.865, 15.747], [-7.931, -8.416, 18.284], [-4.976, -6.626, 18.329], [-7.929, -4.856, 18.409], [-7.932, -11.98, 18.401], [-10.906, -10.212, 18.326], [-7.988, -15.637, 18.455], [-10.95, -13.782, 18.463], [-10.134, -8.407, 21.391], [-7.167, -6.609, 21.391], [-4.201, -4.811, 21.391], [-10.134, -12.003, 21.391], [-7.167, -10.205, 21.391], [-10.134, -15.598, 21.391], [-7.167, -13.801, 21.391], [-6.178, -8.407, 24.252], [-9.145, -6.609, 24.252], [-6.178, -4.811, 24.252], [-6.178, -12.003, 24.252], [-9.145, -10.205, 24.252], [-12.111, -15.599, 24.252], [-9.145, -13.801, 24.252]]}, "structure_relaxed_by_DFT": {"cell_angstrom": [[-5.933, 0.0, 0.0], [-2.966, -12.586, 0.0], [0.0, 0.0, 29.752]], "elements": ["O", "O", "O", "O", "O", "O", "Mg", "Mg", "Mg", "Mg", "Mg", "Mg", "O", "O", "O", "O", "O", "O", "Mg", "Mg", "Mg", "Mg", "Mg", "Mg", "O", "O", "O", "O", "O", "O", "Mg", "Mg", "Mg", "Mg", "Mg", "Mg", "O", "O", "O", "O", "O", "O", "Mg", "Mg", "Mg", "Mg", "Mg", "Mg", "O", "O", "O", "O", "O", "O", "Mg", "Mg", "Mg", "Mg", "Mg", "Mg", "O", "O", "O", "O", "O", "O", "Mg", "Mg", "Mg", "Mg", "Mg", "Mg", "Pb", "Pb", "Pb", "Pb", "Pb", "Pb", "Pb", "Pb", "Pb", "Pb", "Pb", "Pb", "Pb", "Pb", "Pb", "Pb", "Pb", "Pb", "Pb", "Pb", "Pb", "Pb", "Pb", "Pb", "Pb", "Pb", "Pb", "Pb"], "positions_angstrom": [[-5.936, -6.29, 5.5], [-5.936, -2.095, 5.5], [-2.969, -6.29, 5.5], [-2.969, -2.095, 5.5], [-5.936, -10.486, 5.5], [-2.969, -10.486, 5.5], [-5.935, -8.391, 5.569], [-5.935, -4.196, 5.569], [-2.969, -8.391, 5.569], [-2.969, -4.196, 5.569], [-2.969, -0.0, 5.569], [-0.002, -0.0, 5.569], [-4.452, -8.39, 6.916], [-4.452, -4.195, 6.916], [-7.418, -8.39, 6.916], [-1.485, -4.195, 6.916], [-4.452, -12.585, 6.916], [-7.418, -12.585, 6.916], [-4.451, -6.293, 6.87], [-4.451, -2.098, 6.87], [-1.484, -6.293, 6.87], [-1.484, -2.098, 6.87], [-4.451, -10.488, 6.87], [-7.417, -10.488, 6.87], [-5.933, -6.293, 8.44], [-5.933, -2.098, 8.44], [-2.966, -6.293, 8.44], [-2.966, -2.098, 8.44], [-5.933, -10.488, 8.44], [-2.966, -10.488, 8.44], [-5.933, -8.39, 8.44], [-5.933, -4.195, 8.44], [-2.966, -8.39, 8.44], [-2.966, -4.195, 8.44], [-2.966, 0.0, 8.44], [0.0, 0.0, 8.44], [-4.448, -8.391, 9.895], [-4.452, -4.194, 9.898], [-7.424, -8.391, 9.896], [-1.488, -4.194, 9.899], [-1.485, -0.002, 9.9], [-4.454, -0.002, 9.901], [-4.452, -6.289, 9.885], [-4.453, -2.099, 9.893], [-1.486, -6.289, 9.885], [-1.486, -2.099, 9.893], [-4.452, -10.492, 9.885], [-7.419, -10.492, 9.885], [-5.942, -6.296, 11.396], [-5.941, -2.086, 11.431], [-2.975, -6.299, 11.421], [-2.974, -2.109, 11.429], [-5.94, -10.488, 11.398], [-2.975, -10.486, 11.423], [-5.939, -8.39, 11.391], [-5.94, -4.194, 11.42], [-2.977, -8.39, 11.451], [-2.976, -4.194, 11.463], [-2.974, -0.005, 11.416], [-0.01, -0.005, 11.465], [-4.502, -8.388, 12.811], [-4.493, -4.201, 12.821], [-7.384, -8.394, 12.81], [-1.46, -4.202, 12.821], [-4.498, -12.583, 12.825], [-7.389, -12.582, 12.825], [-4.457, -6.287, 12.795], [-4.459, -2.109, 12.824], [-1.499, -6.296, 12.79], [-1.494, -2.102, 12.824], [-4.454, -10.489, 12.796], [-7.432, -10.484, 12.79], [-5.965, -8.404, 14.864], [-8.949, -6.54, 15.674], [-6.007, -4.641, 15.014], [-5.996, -12.209, 14.954], [-8.946, -10.296, 15.684], [-11.931, -15.592, 15.646], [-8.946, -13.828, 15.674], [-7.9, -8.384, 18.16], [-4.966, -6.578, 18.336], [-7.94, -4.881, 18.303], [-7.932, -11.908, 18.282], [-10.908, -10.218, 18.361], [-7.994, -15.541, 18.318], [-10.977, -13.857, 18.299], [-10.081, -8.397, 21.181], [-7.114, -6.599, 21.181], [-4.148, -4.801, 21.181], [-10.081, -11.993, 21.181], [-7.114, -10.195, 21.181], [-10.081, -15.589, 21.181], [-7.114, -13.791, 21.181], [-6.126, -8.397, 24.042], [-9.092, -6.599, 24.042], [-6.126, -4.801, 24.042], [-6.126, -11.993, 24.042], [-9.092, -10.195, 24.042], [-12.059, -15.589, 24.042], [-9.092, -13.791, 24.042]]}, "run_times": ["search of a film's placings with PET-MAD (100 atoms): 51 s on 16 vCPUs (AMD EPYC).", "r²SCAN+rVV10 relaxation of a slab, 5 runs (28 to 100 atoms): 25 to 381 s each on 16 vCPUs (AMD EPYC, Intel Xeon).", "r²SCAN+rVV10 levels of a slab (100 atoms): 61 s on 16 vCPUs (AMD EPYC)."]}